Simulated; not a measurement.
{"formula": "La2ScGaO6", "space_group": "P2_1/c", "property": "band gap", "method": {"name": "HSE06, without phonons or spin–orbit coupling, but for the values that name the coupling", "program": "dft"}, "notes": ["Coordinates of k are in the reciprocal axes of the conventional cell."], "values": {"band_gap_eV": 6.15, "gap_type": "direct", "valence_top_at": "zone-boundary point k = (0.5, 0, 0)", "conduction_bottom_at": "zone-boundary point k = (0.5, 0, 0)", "least_direct_gap_eV": 6.15, "band_gap_with_spin_orbit_eV": 6.15}, "structure": {"cell": {"a": 5.601, "b": 5.644, "c": 9.705, "beta": 125.02}, "sites": [["La", "4e", 0.2592, 0.0345, 0.7507], ["Sc", "2a", 0, 0, 0], ["Ga", "2d", 0.5, 0, 0.5], ["O", "4e", 0.1731, 0.0193, 0.2559], ["O", "4e", 0.2643, 0.7078, 0.0441], ["O", "4e", 0.3374, 0.2181, 0.0444]], "relaxed_in": "r²SCAN", "starting_structure": "a calculated one from the Alexandria database"}, "ground_state": {"method": "r²SCAN", "program": "dft", "energy_above_hull_meV_per_atom": 9, "band_gap_eV": 4.85, "magnetic_order": "none"}, "notes_on_the_results": {"notes": ["Spin–orbit coupling doesn't change the gap in r²SCAN on this structure, and so is taken not to change HSE06's."], "on_the_method": {"known_error": "In our tests on 19 crystals other than halides to which it gave over 6 eV, HSE06 missed the measured gap, mostly an edge of absorption, by 0.65 eV on average, and was usually too narrow."}}, "run_times": {"this_property": ["HSE06 single point with band energies (20 atoms, 24 k-points, bands at 6 k-points): 33 s on 16 vCPUs (AMD EPYC).", "r²SCAN+SOC single point with band energies (20 atoms, 36 k-points, with a search for the band edges over many further k-points): 22 s on 16 vCPUs (AMD EPYC).", "Together these used 15 vCPU-minutes.", "Of these, the runs added for a study of the band edges with spin–orbit coupling (methods run: r²SCAN+SOC) used 5.9 vCPU-minutes.", "A calculation may also rest on runs that weren't added for it."]}}